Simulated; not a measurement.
{"defect": "a dangling bond on Si, backed by three O", "passivant": "As in place of the Si", "place": "4.3 Å into the amorphous SiO₂ from interface 2, Si(110) under SiO₂", "stack": "SiO₂ on Si(110)", "series": ["one dangling bond's passivants (at H127, a dangling bond on Si, backed by three O) in a stack of SiO₂ on Si(110), by the passivant", "As in place of the Si on the dangling bonds in a stack of SiO₂ on Si(110)", "As in place of the X (X is the site's own atom), at the dangling bond that H127 leaves in a stack of SiO₂ on Si(110), and in stacks of the same bonding, by the channel's share of Ge"], "model": "The clean cell has 231 atoms and is 10.9 × 11.5 Å in the plane. It repeats 19 Å of Si and 12 Å of amorphous SiO₂, with no vacuum. In the plane the Si has r²SCAN's lattice constant (a = 5.444 Å). The film is one small, fully bonded network of about 2.3 g/cm³, which stands in for the glass. The channel's atoms with one, two and three bonds to O number 10, 1 and 0 at interface 1, and 10, 0 and 0 at interface 2. The cell is one of 48 networks that were annealed by switching bonds under a model of springs, with six H atoms on chosen sorts of site. The learned potential PET-MAD relaxed the lowest, and r²SCAN chose among eight for a low energy, a clean gap, a small field in the channel and a usual density. The cell was aged until 47 anneals and pushes with PET-MAD proposed nothing that r²SCAN put 0.01 eV lower. r²SCAN then relaxed its atoms and its period. A real interface has many local structures, and this is only one.", "method": "Plane-wave PAW DFT in our DFT code, with waves that fade out about a cutoff of 510 eV and end at 561, the one k-point (¼, ¼, ¼) and 0.01 eV of Gaussian smearing. The meta-GGA r²SCAN and the screened hybrid HSE06 each relaxed all the atoms, at a fixed lattice. The learned potential PET-MAD, which knows no charge, relaxed 22 starts of the bare defect and 14 with the passivant, and proposed their forms. Rough neutral single points, and then the relaxed states' orbitals, suggested which charges could be stable with the Fermi level between about -1.6 and 2.7 eV on HSE06's scale below. No charge past ±4 was tried, nor past ±2 in a cell that differs from the clean one only by an O atom or an added H. r²SCAN relaxed the likeliest forms, and any that were built by rule, with the charge +1, 0 or −1 when bare and 0 or −2 with the passivant. HSE06 relaxed the lowest of them, and further starts. Each charge's lowest state was then solved again with a free spin and a search for lower electronic states. A charge counts only if it stays at the defect, and its periodic images are removed by this study's own solution of Komsa and Pasquarello's model for layered dielectrics. The single points are only of the charges that HSE06 holds. So small a cell can't show a shallow level. A layer's band edges are calculated apart, in the same functional on a k-mesh, and lined up by the potential at its inner atoms. They are the bulk material's, and lack a thin layer's confinement, though a monolayer's are those of the lone sheet. A crystal's have r²SCAN's shift from spin–orbit coupling, which nothing else has, and a glass's lie in the tails of its bands. No energy has vibrations or temperature.", "known_errors": "Against 10 measured activation energies of H₂'s reaction with dangling bonds and of the H's loss, with zero-point terms, HSE06 was 0.35 eV off on average (16% of their size). That missed our marks, but beat predicting no change between like cases. The others' mean misses were: HISS 0.36 eV (17%), r²SCAN 0.39 eV (18%). At the Si and Ge of a channel, its barriers counted from H₂ in the gas were on average 0.33 eV too low (21%), and its energies to free an H atom 0.48 eV too high (18%). Some of the measured barriers count from H₂ dissolved in the oxide, which could move that first error by 0.1 eV (6%) either way. Those are all in Si, SiGe, SiC or SiO₂, and no other material's, passivant's or step's energy was checked. r²SCAN's anharmonic X–H stretches were on average 2.6% from 12 measured ones, some of them on free surfaces. That failed our check, as it did no better between like cases than predicting no change. Against 10 measured levels of dangling bonds at Si and SiC under SiO₂, HSE06 was 0.58 eV off on average (28% of the gap). That failed our check, as it did no better between like cases than predicting no change. On Si its +1/0 levels were on average 0.31 eV too low (28%), and its 0/−1 levels 0.13 eV too high (12%). On SiC those of a C adatom over a second-layer C, which may not be the measured centre, were 2.01 eV too high (62%). Against 46 measured levels of main-group defects in bulk crystals, placed in the middle of such stacks' channels, HSE06 gave a value for 43, and was 0.13 eV off on average (7% of the gap). That missed our marks, but beat predicting no change between like cases. Against 24 measured levels of transition metals placed likewise, HSE06 was 0.18 eV off on average (13% of the gap). That passed our check. Against 9 measured levels in insulators, which are less surely assigned, HSE06 gave a value for 7, and was 0.54 eV off on average (8% of the insulator's calculated gap), mostly too low. That missed our marks, but beat predicting no change between like cases. Against 36 measured valence offsets at insulators, HSE06 was 0.73 eV off on average (36% of their size), mostly too low. That missed our marks, but beat predicting no change between like cases. HSE06's isotropic hyperfine couplings were a median of 22% from 9 measured ones. That missed our marks, but beat predicting no change between like cases. This stack's HSE06 barrier for holes from Si into amorphous SiO₂, as a mean over its interfaces, is 0.91 eV (20%) under the median of 4 laboratories' measurements. This stack's HSE06 barrier for electrons from the valence edge of Si into amorphous SiO₂, as a mean over its interfaces, is 0.33 eV (8%) under the median of 2 laboratories' measurements. A 4×4 k-mesh moved r²SCAN's formation energies of seven defects by up to 0.03 eV (about 1%) in a stack on Si that is 12 Å wide, and a Si vacancy's by 0.18 eV (about 5%) in one of 11 Å. The search for forms had one round unless the method says two, and it can miss a lower one, above all in a glass. After one round, a harder search put some charge over 0.1 eV lower in r²SCAN in 18 of 70 random defects, by 0.55 eV on average (19% of those formation energies) and up to 1.3. After two, a third round did so in 8 of 50 others, by 0.47 eV on average (23% of those formation energies) and up to 1.0. A state with fewer than two unpaired electrons had our DFT code's light search for lower electronic states, and its standard one lowered none of 180 such states. In 139 defects, VASP's r²SCAN levels on the same structures differed by 0.02 eV on average (0.8% of the first layer's HSE06 gap). In 73 cases drawn at random, a wider search from another seed found a passivated form over 0.1 eV lower in r²SCAN for 21, by up to 3.44 eV (74% of its binding energy). In 69 cases, VASP's r²SCAN binding energy on the same structures differed by 0.03 eV on average (0.5%).", "notes": ["Bare: The defect may have further levels in its own layer's wider gap, since a charge whose orbital lies in the bands of Si can't be kept on it here.", "Bare: At a level outside the gap of Si, one of the two charges would in time give its carrier to those bands. It stays at the defect here, since this thin cell's gap is wider or its own atoms hold it.", "With the passivant: Other charges were tried only in r²SCAN, which gave none that HSE06 took up. This cell can't show a shallow level.", "With the passivant: The defect may have further levels in its own layer's wider gap, since a charge whose orbital lies in the bands of Si can't be kept on it here.", "Bare: In a separate study of the same states, a cell of twice the area moved HSE06's level +1/0 by -0.12 eV (10% of the gap). So the levels aren't converged to better than that."], "conventions": "Edges, levels and orbitals count from each functional's own valence edge of Si, where that layer comes nearest to the bare defect. A built-in field makes that edge vary with depth, which moves any energy that changes the charge. A binding energy is what it takes to remove the passivant, and a reaction energy is negative where passivation gives energy off. A solid element has its r²SCAN structure, with rVV10 for As, a dense k-mesh, and no spin unless it's Cr, Mn, Fe, Co or Ni. An energy at an edge or at mid-gap has the Fermi level there in Si, and each defect in its lowest held charge. Atoms keep their numbers in the clean stack, added ones follow those, and z runs across the layers. Each near atom is at its periodic image nearest the defect, so a bond may cross the cell's edge. An IAO charge is an atom's charge in our DFT code's intrinsic atomic orbitals.", "band_edges_eV": {"HSE06": {"Si": {"valence": 0.0, "conduction": 1.13}, "amorphous SiO₂": {"valence": -3.59, "conduction": 3.88}}, "HISS": {"Si": {"valence": 0.0, "conduction": 1.41}, "amorphous SiO₂": {"valence": -4.09, "conduction": 4.46}}, "TASK": {"Si": {"valence": 0.0, "conduction": 1.0}, "amorphous SiO₂": {"valence": -3.37, "conduction": 5.13}}, "r²SCAN": {"Si": {"valence": 0.0, "conduction": 0.76}, "amorphous SiO₂": {"valence": -3.01, "conduction": 3.35}}, "G₀W₀ from HSE06, in the bulk crystal, on HSE06's scale, with no like correction to the defect's levels": {"known_error": "G₀W₀'s edges aren't shown to be better than the hybrids'. It has no vertex terms or vibrations, its gap of Si is 1.41 eV, or 26% over the 1.12 measured at room temperature, and a start from r²SCAN made seven crystals' gaps 6 to 15% narrower.", "Si": {"valence": -0.55, "conduction": 0.86}}}, "reaction_energy_at_mid-gap_eV": {"exchanging atoms with grey As and Si": {"HSE06": 1.99, "HISS": 2.28, "r²SCAN": 2.02}}, "effect on the gap of Si": {"bare, it has a deep level in the gap; with the passivant, it is neutral across the gap": ["HSE06", "HISS", "r²SCAN"]}, "lowest_held_charges_as_the_Fermi_level_rises_through_that_gap": {"bare": {"HSE06": ["+1", "0"], "HISS": ["+1", "0"], "TASK": ["0"], "r²SCAN": ["+1", "0"]}, "passivated": {"HSE06": ["0"], "HISS": ["0"], "r²SCAN": ["0"]}}, "charge_transition_levels_eV": {"bare": {"0/−1": {"HSE06": 2.01, "HISS": 2.4, "TASK": 2.06}}, "passivated": "No deep level was found."}, "agreement_of_the_functionals": {"all_give_the_reaction_with_the_elements_one_sign": true, "all_give_one_effect_on_the_gap": true}, "bare_at_mid-gap_in_HSE06": [{"charge": "+1", "net_spin_moment_mu_B": 0, "atoms": [{"atom": "Si126", "bonds_angstrom": {"O208": 1.567, "O204": 1.585, "O172": 1.592, "O168": 1.815}, "bond_angles_degrees": [102.0, 105.3, 109.4, 112.0, 113.8, 114.4], "iao_charge": 1.84, "iao_charge_in_the_clean_stack": 1.58}], "new_bonds_angstrom": {"Si126–O168": 1.81}, "largest_move_of_a_host_atom_angstrom": {"within 5 Å": 1.83, "beyond": 0.72}, "included_correction_for_periodic_images_eV": 0.11}], "passivated_in_HSE06": [{"charge": "0", "net_spin_moment_mu_B": 0, "atoms": [{"atom": "As232", "bonds_angstrom": {"O208": 1.735, "O172": 1.764, "O204": 1.789}, "bond_angles_degrees": [94.5, 95.6, 96.9], "iao_charge": 1.36}], "new_bonds_angstrom": {"O172–As232": 1.76, "O204–As232": 1.79, "O208–As232": 1.74}, "largest_move_of_a_host_atom_angstrom": {"within 5 Å": 0.1, "beyond": 0.04}, "localised_orbitals": [{"eV": -2.87, "spin": "both", "filling": 1.0, "share_on_the_near_atoms": 0.63, "largest_shares": {"As232": 0.27, "O204": 0.13, "O172": 0.1, "O208": 0.08}}], "included_correction_for_periodic_images_eV": 0.0, "near_atoms_angstrom": {"As232": [0.0, 0.0, 0.0], "O208": [-1.48, -0.87, 0.25], "O172": [0.66, -0.39, 1.59], "O204": [0.82, -1.31, -0.9], "Si139": [0.44, -1.52, -2.46], "O194": [0.21, -0.06, -3.08], "Si143": [2.12, -0.44, 2.23], "Si147": [-2.68, -1.91, 0.38], "O164": [1.34, 3.13, 0.77], "O212": [3.06, 0.78, 1.7], "O210": [-0.96, -2.32, -2.64], "O199": [2.89, -1.81, 1.86], "O218": [-0.86, 3.16, 2.21], "O196": [-3.04, 1.82, 1.96], "O190": [2.21, 1.59, -3.08], "O215": [-3.92, -1.2, -0.39], "Si132": [0.88, 1.15, -3.86]}}], "charges_tried_and_not_held_with_the_passivant": {"r²SCAN": {"−2": "an electron lay in the stack's own empty states, wholly or in part"}}, "run_times": ["r²SCAN relaxation in our DFT code, 8 runs (230 to 231 atoms): 48 to 317 s each on 16 vCPUs (AMD EPYC).", "search of the defect's forms with the learned potential PET-MAD, 2 runs (230 atoms): 116 to 220 s each on 16 vCPUs (Intel Xeon).", "r²SCAN single point with a search for lower states in our DFT code, 5 runs (230 to 231 atoms): 91 to 881 s each on 16 vCPUs (AMD EPYC).", "r²SCAN rough single points on the proposed forms in our DFT code, 5 runs (230 atoms): 18 to 65 s each on 16 vCPUs (AMD EPYC).", "HSE06 relaxation in our DFT code (231 atoms): 241 s on 16 vCPUs (AMD EPYC).", "HSE06 single point with a search for lower states in our DFT code, 2 runs (230 to 231 atoms): 30 to 36 s each on one H100.", "HSE06 relaxation in our DFT code, 2 runs (230 atoms): 18 to 32 s each on one H200.", "HSE06 relaxation in our DFT code, 2 runs (230 atoms): 14 to 23 s each on one H100.", "HSE06 single point with a search for lower states in our DFT code, 3 runs (230 atoms): 27 to 85 s each on one H200.", "HISS single point with a search for lower states in our DFT code, 3 runs (230 atoms): 47 to 67 s each on one H200.", "HISS single point with a search for lower states in our DFT code, 2 runs (230 to 231 atoms): 45 to 59 s each on one H100.", "TASK single point with a search for lower states in our DFT code, 4 runs (230 to 231 atoms): 84 to 429 s each on 16 vCPUs (AMD EPYC).", "r²SCAN relaxation in our DFT code, 3 runs (230 atoms): 11 to 15 s each on one H100.", "r²SCAN single point with a search for lower states in our DFT code (230 atoms): 10 s on one H100."]}